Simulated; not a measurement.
{"formula": "Na2ZnV2O7", "space_group": "P-42_1m", "property": "Bader charges", "method": {"name": "r²SCAN, with Bader's analysis of the density", "program": "our DFT code", "known_error": "In our tests on over 100 crystals, our DFT code's and VASP's mean charges of an element differed by 0.01 e in the median, and by about 0.3 e at most, in perchlorates, where our DFT code's match a calculation with all the electrons."}, "notes": ["Sites are numbered by element in the order of the structure's list, and are given only where an element's atoms differ by 0.05 e or more.", "A Bader charge is not an oxidation state: in a salt it's usually smaller, and in an alloy it also counts how the atoms share the space.", "Our own script averages the atoms' charges, and gives any maximum of the density on a bond between two like atoms of a non-metal or metalloid to those atoms.", "The remaining notes are on the crystal's structure and ground state.", "In a chromate or an alkali metal's vanadate, the gap in r²SCAN can be too wide, as four were by 15 to 23% in our tests."], "values": {"mean_charges_e": {"Na": 0.91, "Zn": 1.39, "V": 2.24, "O": -1.1}, "charges_of_unlike_sites_e": {"O1": -1.2, "O2": -1.02, "O3": -1.11}, "mean_basin_volumes_Å3": {"Na": 9.5, "Zn": 10.6, "V": 7.6, "O": 18.2}}, "structure": {"cell": {"a": 8.248, "c": 5.062}, "sites": [["Na", "4e", 0.1639, 0.6639, 0.4915], ["Zn", "2a", 0, 0, 0], ["V", "4e", 0.3548, 0.8548, 0.0776], ["O", "2c", 0, 0.5, 0.7975], ["O", "4e", 0.3526, 0.8526, 0.7527], ["O", "8f", 0.0954, 0.171, 0.7924]], "relaxed_in": "r²SCAN", "starting_structure": "a calculated one from the Materials Project"}, "ground_state": {"method": "r²SCAN", "program": "our DFT code", "energy_above_hull_meV_per_atom": 12, "magnetic_order": "none"}, "run_times": {"this_property": ["Our DFT code, r²SCAN single point with Bader charges (24 atoms, 128 k-points): 44 s on 4 vCPUs (AMD EPYC)."]}}